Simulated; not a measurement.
{"formula": "Pd2Cu3Zn3", "space_group": "Pmmm", "property": "plasma frequency and Fermi velocity", "method": {"name": "r²SCAN", "program": "The DFT code and BoltzTraP2 26.3.1", "known_error": "In our tests on 28 metals, its plasma frequencies missed the measured ones by 13% in the median and were mostly too high, most of all in the magnets Fe and FeSn, at 1.7 and 2.6 times the measured."}, "notes": ["BoltzTraP2 interpolated the bands from 2184 irreducible k-points. The sums over the Fermi surface are at 300 K, without spin–orbit coupling. The plasma frequency is Drude's, unscreened. All electrons are taken to have one mean free path λ, which isn't calculated. Correlations that make electrons heavier are left out."], "structure": {"cell": {"a": 3.76, "b": 3.794, "c": 7.297}, "sites": [["Pd", "2q", 0, 0, 0.2514], ["Cu", "1e", 0, 0.5, 0], ["Cu", "2t", 0.5, 0.5, 0.2455], ["Zn", "1b", 0.5, 0, 0], ["Zn", "1d", 0.5, 0, 0.5], ["Zn", "1g", 0, 0.5, 0.5]], "relaxed_in": "r²SCAN", "starting_structure": "a calculated one from the Alexandria database"}, "values": {"plasma_frequency_eV": 6.57, "rms_fermi_velocity_1e5_m_per_s": 8.09, "resistivity_times_mean_free_path_1e-16_ohm_m2": 10.2, "lowest_plasma_frequency_eV": 5.63, "highest_plasma_frequency_eV": 7.35, "resistivity_times_mean_free_path_along_best_axis_1e-16_ohm_m2": 9.02, "resistivity_times_mean_free_path_along_worst_axis_1e-16_ohm_m2": 11.5}, "ground_state": {"method": "r²SCAN", "program": "dft", "energy_above_hull_meV_per_atom": 32, "magnetic_order": "none"}, "notes_on_the_results": {"notes": ["The plasma frequency is 7.35 eV along c, 6.62 along a and 5.63 along b, with a root mean square of 6.57. On their own k-mesh, these sums have 0.33 states per eV and atom at the Fermi level.", "The resistivity times λ is 9.02 × 10⁻¹⁶ Ω m² along c, 10.5 along a and 11.5 along b, with a harmonic mean of 10.2."]}, "run_times": {"this_property": ["r²SCAN single point with band energies (8 atoms, 448 k-points, bands at 132 k-points): 21 s on 4 vCPUs (AMD EPYC).", "r²SCAN single point with band energies, 7 runs (8 atoms, 448 k-points): from 8 s (bands at 336 k-points) to 17 s (bands at 1,092 k-points) on 16 vCPUs (AMD EPYC), summing to 86 s.", "BoltzTraP2, band interpolation and Boltzmann transport, 4 runs (8 atoms, 6 bands): from 11 s (132 irreducible k-points) to 34 s (2,184 irreducible k-points) on 4 vCPUs (Intel Xeon), summing to 73 s.", "Together these used 29 vCPU-minutes."]}}